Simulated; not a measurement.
{"formula": "Tl2Ba2AgO6", "space_group": "C2/m", "property": "Bader charges", "method": {"name": "r²SCAN, with Bader's analysis of the density", "program": "our DFT code", "known_error": "In our tests on over 100 crystals, our DFT code's and VASP's mean charges of an element differed by 0.01 e in the median, and by about 0.3 e at most, in perchlorates, where our DFT code's match a calculation with all the electrons."}, "notes": ["Sites are numbered by element in the order of the structure's list, and are given only where an element's atoms differ by 0.05 e or more.", "A Bader charge is not an oxidation state: in a salt it's usually smaller, and in an alloy it also counts how the atoms share the space.", "Our own script averages the atoms' charges, and gives any maximum of the density on a bond between two like atoms of a non-metal or metalloid to those atoms.", "Electrons between the atoms, as in an electride, count as an atom's unless the density has a maximum there.", "The values leave out spin–orbit coupling."], "caution": "The crystal's structure or ground state is in some doubt; see the notes after the results.", "structure": {"cell": {"a": 5.824, "b": 5.739, "c": 11.805, "beta": 103.93}, "sites": [["Tl", "4i", 0.1781, 0, 0.4058], ["Ag", "2a", 0, 0, 0], ["Ba", "4i", 0.42, 0, 0.8358], ["O", "4e", 0.25, 0.25, 0], ["O", "4i", 0.12, 0, 0.2325], ["O", "4i", 0.2552, 0, 0.5832]], "relaxed_in": "r²SCAN", "starting_structure": "a calculated one, made by putting other elements into a structure from the Materials Project or the Crystallography Open Database and relaxing it with the learned potential PET-OMat"}, "values": {"mean_charges_e": {"Tl": 1.34, "Ag": 0.98, "Ba": 1.59, "O": -1.14}, "charges_of_unlike_sites_e": {"O1": -1.18, "O2": -1.12, "O3": -1.12}, "mean_basin_volumes_Å3": {"Tl": 21.1, "Ag": 13.6, "Ba": 23.7, "O": 14.7}}, "ground_state": {"method": "r²SCAN", "program": "our DFT code", "energy_above_hull_meV_per_atom": 55, "magnetic_order": "none"}, "notes_on_the_results": {"notes": ["The remaining notes are on the crystal's structure and ground state.", "By the formula's charges, there are holes on its Ag or its anions, which r²SCAN may spread too far. So the real crystal may have moments or a gap, as most other salts with such holes do in our calculations."]}, "run_times": {"this_property": ["Our DFT code, r²SCAN single point with Bader charges (11 atoms, 540 k-points): 26 s on 16 vCPUs (Intel Xeon)."]}}